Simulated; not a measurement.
{"formula": "SrBiF7", "space_group": "P2_1/m", "property": "relaxed structure and formation energy", "method": {"name": "r²SCAN", "program": "dft", "known_error": "On oxides and halides in our tests, it missed measured formation enthalpies by 0.07 eV per atom and volumes by 1% on average. Its competing phases and elements may have used any of our builds. Put on one zero, their energies agreed within 0.13 meV per atom in nine of ten, but about one magnetic run in fifty ended in another state."}, "notes": ["A learned potential took the relaxation's first steps, and DFT finished it. No distortion of lower symmetry was looked for, except any that an order of spins or orbitals brings, so the crystal may be unstable against one.", "The values with spin–orbit coupling rest on a further run, with no atom moved. All the others leave it out. In our tests on four compounds of Pb, formation energies lay 0.12 eV per atom below measured enthalpies on average without the coupling, and 0.03 below with it.", "The hull is built from a list of measured and predicted phases of these elements, in the same method. Most of those were relaxed by a learned potential and then loosely by DFT, which in a few left the potential's cell as it was.", "Without spin–orbit coupling, which lowers free atoms of Tl, Pb, Bi and Po, the cohesive energy is too high.", "A label such as F1 counts that element's sites, in the structure's order.", "The formation energy is relative to fcc Sr (ferromagnetic in r²SCAN, unlike the real metal; the moments lower that metal by about 8 meV per Sr atom), rhombohedral Bi and F₂ molecules.", "Our list of phases has no other structure of this formula, so none was compared.", "The gap of a halide in r²SCAN is typically 25 to 35% too narrow, by our tests."], "values": {"formation_energy_eV_per_atom": -2.796, "energy_above_hull_meV_per_atom": 0, "cohesive_energy_eV_per_atom": 3.93, "band_gap_eV": 2.82, "gap_is_direct": true, "least_direct_gap_eV": 2.82, "density_g_per_cm3": 5.77, "volume_Å3_per_atom": 13.73, "magnetic_order": "none", "formation_energy_with_spin_orbit_eV_per_atom": -2.736, "band_gap_with_spin_orbit_eV": 2.86, "least_direct_gap_with_spin_orbit_eV": 2.86, "dimensions_of_bonding": 3, "is_polar": false, "nearest_neighbours_Å": {"Bi–F": 2.02, "Sr–F": 2.47}, "neighbours": {"Sr": "10 F at 2.47 to 2.94 Å [1 more F at 3.52 Å]", "Bi": "7 F at 2.02 to 2.09 Å", "F1, F3 and F5": "1 Bi at 2.02 to 2.07 Å and 1 Sr at 2.47 to 2.55 Å", "F2": "1 Bi at 2.07 Å and 2 Sr at 2.61 and 2.94 Å", "F4": "1 Bi at 2.09 Å and 2 Sr at 2.60 and 2.67 Å"}, "shortest_distances_of_other_pairs_Å": {"Sr–Bi": 3.68}, "lowest_mixture_of_other_formulas": [{"formula": "BiF5", "space_group": "I4/m", "share_of_atoms": 0.667, "formation_energy_eV_per_atom": -1.941, "structure_is_from": "the Materials Project"}, {"formula": "SrF2", "space_group": "Fm-3m", "share_of_atoms": 0.333, "formation_energy_eV_per_atom": -4.24, "structure_is_from": "the Materials Project"}], "energy_above_that_mixture_meV_per_atom": -88}, "structure": {"cell": {"a": 4.922, "b": 7.392, "c": 6.813, "beta": 94.42}, "sites": [["Sr", "2e", 0.0373, 0.25, 0.3135], ["Bi", "2e", 0.4637, 0.25, 0.7824], ["F", "2e", 0.1445, 0.25, 0.9541], ["F", "2e", 0.5956, 0.25, 0.5014], ["F", "2e", 0.6415, 0.25, 0.068], ["F", "4f", 0.1884, 0.0728, 0.6334], ["F", "4f", 0.3121, 0.5202, 0.2051]], "relaxed_in": "r²SCAN", "before_relaxation": {"source": "a guess, made by putting other elements into another crystal's structure, and relaxing or resizing it with learned potentials", "space_group": "P2_1/m", "cell": {"a": 4.948, "b": 7.38, "c": 6.82, "beta": 94.69}, "sites": [["Sr", "2e", 0.0376, 0.25, 0.3123], ["Bi", "2e", 0.4619, 0.25, 0.7798], ["F", "2e", 0.1467, 0.25, 0.9537], ["F", "2e", 0.5895, 0.25, 0.4978], ["F", "2e", 0.6423, 0.25, 0.0658], ["F", "4f", 0.1847, 0.0724, 0.6328], ["F", "4f", 0.3147, 0.5196, 0.2076]]}}, "notes_on_the_results": {"notes": ["Through its 10 F, Sr shares a face with 1 Bi, edges with 2 Sr, and corners with 2 Sr and 7 Bi. Through its 7 F, Bi shares a face with 1 Sr, and corners with 7 Sr.", "The relaxed crystal is itself among the listed phases, one built by analogy with a form of SrTaF₇.", "No moments survive from a start with parallel spins.", "The band gap is direct, at Γ."]}, "run_times": {"relaxation_and_ground_state": ["The learned potential PET-MAD, first guess at the structure, which DFT may not use (18 atoms): 16 s on 4 vCPUs (AMD EPYC).", "r²SCAN single point, 2 runs (18 atoms): 7 s (24 k-points) and 17 s (45 k-points, spin-polarised) on 4 vCPUs (AMD EPYC).", "r²SCAN single point (18 atoms, 168 k-points): 10 s on 16 vCPUs (AMD EPYC).", "r²SCAN relaxation (18 atoms, 45 k-points, 5 steps): 7 s on 16 vCPUs (AMD EPYC).", "r²SCAN single point with band energies (18 atoms, 45 k-points, bands at 108 k-points): 12 s on 16 vCPUs (AMD EPYC).", "r²SCAN single point with band energies (18 atoms, 45 k-points, bands at 5 k-points): 10 s on 4 vCPUs (AMD EPYC).", "r²SCAN+SOC single point with band energies (18 atoms, 24 k-points, bands at 12 k-points): 12 s on 16 vCPUs (AMD EPYC).", "Together these used 14 vCPU-minutes."]}}